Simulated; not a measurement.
{"formula": "LiMgPaS4", "space_group": "Imma", "property": "electric field gradients and quadrupole couplings", "method": {"name": "r²SCAN", "program": "dft", "known_error": "In our tests on 74 crystals, 83 quadrupole couplings of various elements lay typically 10% from the measured ones, and within 25% four times in five, though small ones can be far off."}, "notes": ["The gradients are for atoms at rest. Vzz is the tensor's principal value of largest size. A coupling is the size of eQVzz/h, for the isotope's tabulated quadrupole moment Q (Stone, IAEA, INDC(NDS)-0833, 2021). A site's number counts its element's sites in the structure's order. The gradients are calculated with harder PAW data than usual, which can change the gradients at elements other than Pa by about a tenth.", "Spin–orbit coupling is left out, which can move the gradients at and beside Pa. In our tests it moved some heavy elements' by next to nothing, and Bi's in Bi₂Se₃ by over half.", "The remaining notes are on the crystal's structure and ground state.", "Few compounds of Pa have been made, so a missing competing phase is likelier than usual.", "The gap in r²SCAN is typically 20 to 30% too narrow, by our tests.", "With spin–orbit coupling a gap in r²SCAN is usually too narrow, so it needn't be nearer the real one than the gap without."], "structure": {"cell": {"a": 7.518, "b": 8.133, "c": 10.457}, "sites": [["Li", "4e", 0, 0.25, 0.6521], ["Mg", "4c", 0.25, 0.25, 0.25], ["Pa", "4a", 0, 0, 0], ["S", "8h", 0, 0.0288, 0.2464], ["S", "8i", 0.2332, 0.25, 0.9953]], "relaxed_in": "r²SCAN", "starting_structure": "a calculated one from the Alexandria database"}, "values": {"sites": {"Li": {"Vzz_1e21_V_per_m2": -0.071, "asymmetry": 0.06, "isotope": "7Li", "quadrupole_coupling_size_MHz": 0.069, "highest_NQR_line_MHz": 0.035}, "Mg": {"Vzz_1e21_V_per_m2": 0.62, "asymmetry": 0.02, "isotope": "25Mg", "quadrupole_coupling_size_MHz": 3.0, "highest_NQR_line_MHz": 0.9}, "Pa": {"Vzz_1e21_V_per_m2": 23.3, "asymmetry": 0.67, "Vzz_axis": "along a"}, "S1": {"Vzz_1e21_V_per_m2": -1.97, "asymmetry": 0.11, "isotope": "33S", "quadrupole_coupling_size_MHz": 3.3, "highest_NQR_line_MHz": 1.65}, "S2": {"Vzz_1e21_V_per_m2": -0.46, "asymmetry": 0.52, "isotope": "33S", "quadrupole_coupling_size_MHz": 0.766, "highest_NQR_line_MHz": 0.4}}}, "ground_state": {"method": "r²SCAN", "program": "dft", "energy_above_hull_meV_per_atom": 15, "magnetic_order": "none"}, "run_times": {"this_property": ["r²SCAN single point with electric field gradients (14 atoms, 5×5×5 k-mesh, 800 eV cutoff): 2.4 min on 4 vCPUs (Intel Xeon)."]}}